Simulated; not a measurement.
{"formula": "Sr3SnS4", "space_group": "I4/mmm", "property": "surface energy and band edges", "of": {"face": "(1 0 0)", "termination": "Sr3SnS4, with Sr3SnS4 at 2.98 Å beneath it as cut"}, "method": {"name": "r²SCAN+rVV10 on a slab, with HSE06 for the band edges that are marked so", "program": "dft", "known_error": "In our tests on ten faces, ionisation energies were on average 0.4 eV off in HSE06 and 0.8 in r²SCAN, and up to 1.1 and 1.7 too low (MgO), and seven faces' affinities 0.3 and 0.4 eV off on average, and up to 0.9 and 1.2; the surface energy is untested."}, "notes": ["The cut breaks 8.4 Sr–S (2.98 Å) and 2.8 Sn–S (2.98 Å) bonds per nm², for the two new faces together.", "The slab is bare and stoichiometric. A learned potential (PET-OMat) chose its cut and starting positions, from which r²SCAN+rVV10 relaxed it, with its middle held. A reconstruction may have been missed.", "The remaining notes are on the crystal's structure and ground state.", "The gap in r²SCAN+rVV10 is typically 20 to 30% too narrow, by our tests.", "With spin–orbit coupling a gap in r²SCAN+rVV10 is usually too narrow, so it needn't be nearer the real one than the gap without."], "caution": "Some of these results are doubtful; see the notes after them.", "structure": {"cell": {"a": 5.963, "c": 11.948}, "sites": [["Sr", "2a", 0, 0, 0], ["Sr", "4d", 0, 0.5, 0.25], ["Sn", "2b", 0, 0, 0.5], ["S", "4c", 0, 0.5, 0], ["S", "4e", 0, 0, 0.2518]], "relaxed_in": "r²SCAN+rVV10", "starting_structure": "a calculated one from the Alexandria database", "slab": {"atoms": 48, "thickness_A": 17.9, "surface_cell": {"a": 5.96, "b": 11.95, "gamma": 90.0}}}, "values": {"surface_energy_J_per_m2": 0.49, "ionisation_energy_eV": 3.59, "electron_affinity_eV": 2.45, "ionisation_energy_hse06_eV": 3.71, "electron_affinity_hse06_eV": 2.29, "gap_at_face_eV": 1.13, "tensile_surface_stress_averaged_over_directions_N_per_m": 0.7, "outer_atoms_move_out_from_slab_middle_A": {"Sr": -0.02, "S": {"least": -0.09, "greatest": 0.01}, "Sn": -0.08}}, "ground_state": {"method": "r²SCAN+rVV10", "program": "dft", "energy_above_hull_meV_per_atom": 32, "magnetic_order": "none"}, "notes_on_the_results": {"notes": ["Relaxed in a learned potential, the crystal itself gains a little by distorting, which may have lowered this surface energy by up to 0.04 J/m².", "The final run, on a finer mesh than the relaxation's, leaves forces of up to 0.08 eV/Å, so the moves are rough.", "The values leave out spin–orbit coupling, which takes the crystal's gap from 1.13 to 1.03 eV, and can move both band edges."]}, "run_times": {"this_property": ["The learned potential PET-OMat, first guess at the structure, which DFT may not use (8 atoms): 9 s on 4 vCPUs (AMD EPYC).", "The learned potential PET-OMat, screening and relaxations of candidate slabs, 3 runs (at most 128 atoms): from 37 s (1 face) to 1.8 min (12 faces) on 16 vCPUs, summing to 3.6 min.", "r²SCAN+rVV10 single point, 14 runs (cell with vacuum): from 12 s (32 atoms, 16 k-points) to 46 s (64 atoms, 8 k-points) on 16 vCPUs (AMD EPYC), summing to 5.6 min.", "r²SCAN+rVV10 single point, 9 runs: from 11 s (8 atoms, 80 k-points) to 31 s (24 atoms, 9 k-points, cell with vacuum) on 4 vCPUs (AMD EPYC), summing to 3.0 min.", "r²SCAN+rVV10 relaxation in a fixed cell, 10 runs (cell with vacuum): from 12 s (24 atoms, 9 k-points, 5 steps) to 87 s (64 atoms, 6 k-points, 9 steps) on 16 vCPUs (AMD EPYC), summing to 5.7 min.", "r²SCAN+rVV10 single point with band energies, 5 runs (cell with vacuum): from 27 s (32 atoms, 16 k-points, bands at 17 k-points) to 1.8 min (64 atoms, 6 k-points, bands at 17 k-points) on 16 vCPUs (AMD EPYC), summing to 5.5 min.", "r²SCAN+rVV10 single point with band energies, 2 runs (8 atoms, bands at 1 k-point): 6 s (75 k-points) and 7 s (32 k-points) on 4 vCPUs (AMD EPYC).", "HSE06 single point with band energies (8 atoms, 75 k-points, bands at 4 k-points): 21 s on 16 vCPUs (AMD EPYC).", "HSE06 single point, 5 runs (cell with vacuum): from 28 s (24 atoms, 9 k-points) to 93 s (48 atoms, 4 k-points) on 16 vCPUs (AMD EPYC), summing to 4.5 min.", "Together these used 7.0 vCPU-hours.", "These runs were for 5 cuts of its faces together."]}}